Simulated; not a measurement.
{"formula": "LaMgIrZn2", "space_group": "Imm2", "property": "optical response and colour of a metal", "method": {"name": "r²SCAN", "program": "dft", "known_error": "In our tests on 21 metals, its reflectance near 633 nm missed the measured one by 4 percentage points in the median, but by 19 to 28 in copper, TiN and AuAl₂, and in an earlier test by 38 in VN."}, "notes": ["The spectrum is that of independent particles, without local fields or spin–orbit coupling. The free electrons' damping isn't calculated, but taken as 0.1 eV. The transitions between bands are smeared by 0.1 eV, and their lifetimes, which would smooth peaks and dips, are left out.", "A reflectance is a flat surface's at normal incidence, and the colour is that of its mirror reflection in daylight. They and ε are means over polarisations. The film is free-standing and has that mean ε, and the sunlight is AM1.5G. The sphere is far smaller than the wavelength, and a value for a range is a mean over photon energy. The dip is the lowest clear local minimum from 390 to 750 nm, and its place is only rough.", "r²SCAN misplaces the f levels of La, so the transitions from or to them are unreliable.", "The lowest plasmon is taken as the first energy at which ε₁ rises through zero with an ε₂ under 2, or under 5 if that zero is sharp. The strongest peak of energy loss can lie far higher. Over 8 eV ε₁ often grazes zero, so the plasmon can be many eV wide, and another zero could have counted. Its energy hasn't been tested against measurement."], "values": {"unscreened_plasma_energy_of_free_electrons_eV": 4.46, "least_unscreened_plasma_energy_over_polarisations_eV": 4.14, "polarisation_of_plasmon_and_onset": "along b", "lowest_plasmon_eV": 12.83, "interband_onset_eV": null, "reflectance_percent": {"450 nm": 59, "550 nm": 53, "633 nm": 61, "650 nm": 62}, "permittivity_at_633_nm": {"ε1": -7.5, "ε2": 16}, "dip_in_reflectance": {"wavelength_nm": 560, "reflectance_percent": 53}, "interband_ε2": {"0.5 eV": 83, "0.75 eV": 77, "1 eV": 44, "1.25 eV": 29, "1.5 eV": 24, "2 eV": 15, "3 eV": 13, "5 eV": 5.8}, "plasmonic_quality_−ε1/ε2_at_633_nm": 0.46, "colour_CIELAB": {"L*": 79, "a*": 5, "b*": -3, "C*": 6}, "sunlight_absorbed_by_an_opaque_piece_percent": 35, "daylight_through_a_10_nm_film_percent": 27, "width_of_hyperbolic_range_eV": 0.0, "absorption_of_a_small_sphere_in_water_um2_per_um3": {"400 to 700 nm": 17, "700 to 1350 nm": 4.6}, "mean_interband_ε2_from_800_to_2500_nm": 50}, "structure": {"cell": {"a": 4.01, "b": 4.1, "c": 12.258}, "sites": [["La", "2a", 0, 0, 0], ["Mg", "2b", 0, 0.5, 0.2274], ["Ir", "2a", 0, 0, 0.5782], ["Zn", "2a", 0, 0, 0.3719], ["Zn", "2b", 0, 0.5, 0.7255]], "relaxed_in": "r²SCAN", "starting_structure": "a calculated one from the Alexandria database"}, "ground_state": {"method": "r²SCAN", "program": "dft", "energy_above_hull_meV_per_atom": 54, "magnetic_order": "none"}, "notes_on_the_results": {"notes": ["The free electrons' plasma energy is 4.46 eV (4.6 along a, 4.7 along b and 4.1 along c). The plasmon is given for light polarised along b, where the crystal conducts best. With the transitions between bands, the lowest plasmon lies at 12.83 eV, where that polarisation's ε₁ rises through zero and ε₂, with the free electrons' part, is 0.80.", "For light polarised along b, the ε₂ of the transitions between bands is already over 1 at 0.3 eV, the lowest energy that is looked at, so no onset is given. A clear window, in which it stays under 1 just above the plasmon, is looked for only where the plasmon lies under 5 eV.", "At 633 nm, depending on the polarisation, it reflects 61% along a, 63% along b and 60% along c, a contrast of 3 points.", "The absorption of a small sphere of it in water has no strong, clear peak between 0.5 and 5 eV, but rises to 91 μm² per μm³ by 5 eV. The sphere's plasmon needs ε₁ near −3.5 and a small ε₂.", "From 2.24 eV to 2.54 eV, ε₁ is negative for one polarisation and positive for another, and that is the widest of several such stretches. But to count as hyperbolic it has to be larger in size than ε₂ in both, and no such range is 0.05 eV wide. Within that stretch it comes nearest at 2.40 eV, where ε is −3.5 + 18i along a, −7.2 + 16i along b and 3.7 + 14i along c."]}, "run_times": {"this_property": ["r²SCAN single point with independent-particle optics (5 atoms, 576 k-points, 79 bands, k·p interpolation between the k-points): 69 s on 4 vCPUs (AMD EPYC)."]}}